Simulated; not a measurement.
{"formula": "SnS", "space_group": "Pnma", "property": "a calculation that gave no result", "of": {"calculation": "a search for hops corrected by DFT", "settings": {"ion": "Sn", "by": "interstitial", "directions": 1}}, "method": {"name": "a search for hops corrected by DFT, for the crystal as relaxed in r²SCAN+rVV10", "program": "UPET 0.3.1, and the DFT code"}, "caution": "The crystal's structure or ground state is in some doubt; see the notes after the results.", "structure": {"cell": {"a": 11.176, "b": 3.956, "c": 4.444}, "sites": [["Sn", "4c", 0.1186, 0.25, 0.1289], ["S", "4c", 0.3501, 0.25, 0.0154]], "relaxed_in": "r²SCAN+rVV10", "starting_structure": "a measured one from the Crystallography Open Database"}, "ground_state": {"method": "r²SCAN+rVV10", "program": "dft", "energy_above_hull_meV_per_atom": 0, "magnetic_order": "none"}, "notes_on_the_results": {"notes": ["No barrier is given for interstitial Sn, since one candidate hop's saddle wasn't reached or wasn't sought, and the learned potential's rough energy halfway along it leaves open that this hop gives a lower path. The search ran in the learned potential PET-MAD, in a supercell of 64 atoms that repeats every 11.9 Å, with the crystal's lattice held. The interstitial is made by adding Sn²⁺, against a uniform background charge. As the potential relaxes it in this supercell, without DFT, the interstitial can rest in several forms. Form A is a pair of Sn atoms 2.89 Å apart that share one Sn site. Form B, which is 0.05 eV higher, is at (0.03, 0.10, 0.60), with 3 S at 2.62 to 3.04 Å and 4 Sn at 2.92 to 3.42 Å. Form C, which is 0.16 eV higher, is a pair of Sn atoms 2.82 Å apart that share one Sn site. Form D, which is 0.27 eV higher, is a pair of Sn atoms 2.81 Å apart that share one Sn site. In r²SCAN+rVV10, form B is the lowest, and form A is 0.01 eV higher. Energies are counted from the interstitial's lowest form, and the potential's values, in the same supercell, are in brackets. Those, and the lengths of the hops, come from structures that the potential relaxed and DFT didn't. The interstitial's hops calculated in r²SCAN+rVV10 are one from form B to form B, of 1.15 Å along b, with its saddle at 0.03 eV (0.08); one from form B to form B, of 1.34 Å, at 0.04 eV (0.13). The potential's own energies, on structures that it relaxed and DFT didn't, give 0.13 eV in this supercell. Taken as they stand, DFT's give a path along b at 0.04 eV. That figure fails a check, so it may be far off, and doesn't count as a value. In the supercell the potential has 0.36 eV for the saddle that limits its own easiest path, and on the same structures, with no atom moved, a second potential, PET-OMat, has 0.12 eV.", "The remaining notes are on the crystal's structure and ground state.", "At its size, the gap in r²SCAN+rVV10 is typically 20 to 40% too narrow, by our tests, and can be under half the real one."]}, "run_times": {"this_calculation": ["The learned potential PET-MAD, relaxations and nudged elastic bands for an interstitial's hops (65 atoms, at least 6 paths, minima and saddles relaxed again with 321 atoms): 7.3 min on 16 vCPUs (AMD EPYC).", "The learned potential PET-MAD, finite-difference Hessian to precondition DFT's steps, 4 runs (65 atoms): 46 to 50 s each on 4 vCPUs (AMD EPYC), summing to 3.2 min.", "r²SCAN+rVV10 single point, 8 runs (65 atoms, 1 k-point, charged cell): 21 to 34 s each on 4 vCPUs (AMD EPYC), summing to 3.7 min.", "Together these used 2.4 vCPU-hours."]}}